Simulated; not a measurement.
{"formula": "Yb2(C8H8O6N2)(C2O4)2·2H2O", "space_group": "P-1", "property": "a calculation that gave no result", "of": {"calculation": "an absorption spectrum", "settings": {"gap": "HSE06", "wavelength": 589, "thickness": 500}}, "method": {"name": "an absorption spectrum, for the crystal as relaxed in r²SCAN+rVV10", "program": "dft"}, "notes": ["The remaining notes are on the crystal's structure and ground state.", "r²SCAN binds trivalent Yb too weakly, by about 0.6 eV for each Yb atom beyond its usual error, and divalent YbCl₂ by 0.4, in our tests against measurement. It also puts Yb's filled 4f levels too high, which narrows the gap of a compound of divalent Yb or closes it.", "Beside the open 4f shell of trivalent Ce, Eu or Yb, the gap in r²SCAN+rVV10 usually opens at the 4f levels, and was 4 to 8 times too narrow in our tests on five oxides.", "r²SCAN+rVV10 can choose the wrong magnetic order, or give one to a crystal that really has none."], "caution": "The crystal's structure or ground state is in some doubt; see the notes after the results.", "structure": {"cell": {"a": 6.568, "b": 7.71, "c": 9.059, "alpha": 95.75, "beta": 111.7, "gamma": 94.32}, "sites": [["N", "2i", 0.0673, 0.375, 0.4091], ["H", "2i", 0.0178, 0.8289, 0.7823], ["H", "2i", 0.0392, 0.7783, 0.4504], ["H", "2i", 0.063, 0.4357, 0.9044], ["H", "2i", 0.1047, 0.2387, 0.8846], ["H", "2i", 0.2423, 0.2923, 0.2705], ["H", "2i", 0.2491, 0.7394, 0.6285], ["Yb", "2i", 0.3794, 0.7653, 0.2155], ["C", "2i", 0.0983, 0.6787, 0.5287], ["C", "2i", 0.1277, 0.2351, 0.3193], ["C", "2i", 0.1638, 0.5387, 0.4341], ["C", "2i", 0.2401, 0.0994, 0.4229], ["C", "2i", 0.3888, 0.0364, 0.9839], ["C", "2i", 0.4167, 0.5298, 0.9245], ["O", "2i", -0.0003, 0.6835, 0.0988], ["O", "2i", 0.2498, 0.9546, 0.3517], ["O", "2i", 0.28, 0.9892, 0.0633], ["O", "2i", 0.3061, 0.5812, 0.3792], ["O", "2i", 0.2829, 0.6279, 0.9469], ["O", "2i", 0.3136, 0.1381, 0.5725], ["O", "2i", 0.3353, 0.1384, 0.8793], ["O", "2i", 0.4238, 0.4735, 0.7927]], "relaxed_in": "r²SCAN+rVV10", "starting_structure": "a measured one from the Crystallography Open Database"}, "ground_state": {"method": "r²SCAN+rVV10", "program": "dft", "energy_above_hull_meV_per_atom": 118, "magnetic_order": "antiferromagnetic", "kind_of_order_is_decided_in_this_method": false}, "notes_on_the_results": {"notes": ["The electrons settled in another state when the spectrum was calculated.", "The remaining notes are on the crystal's structure and ground state.", "The magnetic order is undecided, since the lowest states are too close to rank with confidence."]}, "run_times": {"this_calculation": ["r²SCAN+rVV10 single point with independent-particle optics, with its SCF unconverged, 2 runs (44 atoms, 96 k-points, 1 k-point for the optics, 63 empty bands, spin-polarised): 12 to 19 min each on 16 vCPUs (AMD EPYC).", "r²SCAN+rVV10 single point with independent-particle optics (44 atoms, 96 k-points, 1 k-point for the optics, 63 empty bands, spin-polarised): 11 min on 32 vCPUs (AMD EPYC).", "Together these used 14 vCPU-hours."]}}